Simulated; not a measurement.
{"formula": "La2CoSi3", "space_group": "Fmmm", "property": "magnetic ground state among collinear orders", "method": {"name": "r²SCAN", "program": "dft", "known_error": "On metals of V to Ni other than oxides and halides in our tests, it told rightly whether a magnet has a net moment or is an antiferromagnet in 82 of 96, made strong magnets' net moments 14% too large on average, and gave moments to 13 of 22 that have no magnetic order. Its competing phases and elements may have used any of our builds. Put on one zero, their energies agreed within 0.13 meV per atom in nine of ten, but about one magnetic run in fifty ended in another state."}, "notes": ["The moments are spins alone, and a site's is that within a sphere whose radius is about 0.4 of its atom's shortest bond.", "A label such as La1 counts that element's sites, in the structure's order.", "r²SCAN puts the magnetic metals Cr, Fe and Co too low in energy beside many of their compounds, so one that has been made can seem unstable, most of all where that element is among its competing phases.", "Plain r²SCAN's moments in the antiferromagnetic metals that we tested were about right where the measured ones are large, but 1 to 2 μB too high where those are about 2 μB or less. Plain r²SCAN also gives moments, small or large, to many metals that have no magnetic order."], "caution": "Some of these results are doubtful; see the notes after them.", "structure": {"cell": {"a": 8.189, "b": 8.838, "c": 14.124}, "sites": [["La", "8f", 0.25, 0.25, 0.25], ["La", "8h", 0, 0.2488, 0], ["Co", "8i", 0, 0, 0.163], ["Si", "8i", 0, 0, 0.3269], ["Si", "16n", 0.244, 0, 0.0857]], "relaxed_in": "r²SCAN", "starting_structure": "a calculated one from the Alexandria database"}, "values": {"magnetic_order": "antiferromagnetic", "kind_of_order_is_decided_in_this_method": true, "net_moment_μB_per_formula_unit": 0.0, "site_moments_μB": {"La1": [0.04, -0.04], "Co": [1.18, -1.18]}, "list_of_orders": [{"order": "spins opposed in none of the Co–Co pairs at 4.67 Å, all at 4.72 Å and none at 4.99 Å", "energy_meV_per_magnetic_atom": -19.9}, {"order": "spins opposed in all of the Co–Co pairs at 4.67 Å, none at 4.72 Å and all at 4.99 Å (0.8 μB on Co)", "energy_meV_per_magnetic_atom": -12.0}, {"order": "the ground state's order (spins opposed in all of the Co–Co pairs at 4.67 Å, half at 4.72 Å and half at 4.99 Å)", "energy_meV_per_magnetic_atom": -9.9}, {"order": "spins opposed in all of the Co–Co pairs at 4.67 Å, all at 4.72 Å and all at 4.99 Å (0.7 μB on Co)", "energy_meV_per_magnetic_atom": -6.4}, {"order": "no moments", "energy_meV_per_magnetic_atom": 0}]}, "ground_state": {"method": "r²SCAN", "program": "dft", "energy_above_hull_meV_per_atom": 11}, "notes_on_the_results": {"notes": ["By their coarse meshes of k-points, the list's energies can be several meV off.", "The crystal lies 11 meV per atom above another structure of this formula, one built by analogy in space group P6/mmm.", "Spins are opposed in all of the Co–Co pairs at 4.60 Å and in half at 4.78 Å. The spins form (111) layers 1.8 to 3.7 Å apart, two up and two down. Only some starts reach its moments, and DFT often gives such a metal moments that the real one lacks, so this one's may not be real.", "This is the lowest state found from 13 collinear starts. The list's distances and energies, per Co, are from rougher runs with fewer k-points, on the structure relaxed from parallel spins. With the two compared states relaxed and with the full k-points, this state lies 29 meV per Co below the state without moments. The order that is lowest in the list ends 0.5 meV per Co above this one. The list leaves out further states, from −3.9 up.", "In its magnetic order, a distortion strains the crystal by up to 0.2% and shifts atoms by up to 0.04 Å, which is averaged out in the structure that is given."]}}